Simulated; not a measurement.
{"molecule": "RhCp(CO)(NCMe)", "what": "The cross section and rate for the ionisation of (acetonitrile)(carbonyl)(cyclopentadienyl)rhodium by electrons, with its polarisability, in the gas", "formula": "C8H8NORh", "ligands": {"Cp": "cyclopentadienyl", "CO": "carbonyl", "NCMe": "acetonitrile"}, "about": "Each species is calculated as one molecule in vacuum, in its lowest form found. Molecules are chosen to fill series, and some have never been made.", "series": ["The ions of MCp(CO)(NCMe), in the gas", "The ions of RhCp(CO)L (L neutral), in the gas"], "method": {"structure": "The lowest form found of the neutral, a singlet, from starts that the learned potential OrbMol-v2 proposed. It was relaxed in ωB97X-D3(BJ), in PySCF.", "cross_section": "The binary-encounter-Bethe (BEB) model of Kim and Rudd (Phys. Rev. A 50, 3954), a formula with no fitted constant, on the binding and kinetic energies of Hartree–Fock orbitals from PySCF 2.15.1. Those are in def2-TZVP. The level with the largest share (90%) of the orbital that ωB97X-D3(BJ)'s ion lacks is moved to ωB97M-V's vertical ionisation energy, as is any that lies above that, and the others keep Hartree–Fock's energies, which are often too deep. The rates depend strongly on those levels, so they're rougher than the peak. It's the total over all the ions that a collision gives, but leaves out excitation followed by autoionisation. Orbitals of like energies are listed together. Atoms beyond Ne have that basis uncontracted, and SBKJC core potentials, after Huo and Kim (Chem. Phys. Lett. 319, 576). Ionisation from those cores is left out.", "on_G₀W₀'s_levels": "The same sum, on ωB97X-D3(BJ)'s orbitals in that basis, with their binding energies from PySCF's G₀W₀ (density-fitted, by analytic continuation), and with no level moved. Each estimates a band of the photoelectron spectrum, without spin–orbit coupling, though beyond about 20 eV a real band often breaks up into satellites. Levels that DFT puts deeper than 40 eV only keep DFT's energies, and are marked so. A level's make-up is Löwdin's, in the free atoms' orbitals.", "dipole_and_polarisability": "ωB97M-V without its VV10 term, in PySCF, with all electrons in x2c-TZVPPall and diffuse functions. The polarisability is the electronic part alone, from the dipole in small static fields."}, "checks_against_measurements": ["On 1 measured peak cross section of a transition metal's compound, BEB on Hartree–Fock's levels is off by 0.30 Å² (2.0%), but that is too few to judge. BEB on G₀W₀'s levels is off by 9.7%.", "The rates, and the cross sections away from the peak, aren't checked.", "On 23 measured first photoelectron bands of transition metals' compounds (mostly closed shells), G₀W₀ is off by a mean of 0.25 eV (2.6%) and at most 0.7 eV, which passes the limit of 5% that was set beforehand. Their deeper levels aren't checked.", "On 16 measured polarisabilities (of hydrides, halides, three metallocenes and OsO4), ωB97M-V is off by a mean of 0.31 Å³ (3.6%), which passes the limit of 6% that was set beforehand, as do its trends. It had no case like this one, so this counts as unchecked."], "vertical_ionisation_energy_eV": {"ωB97M-V": 6.27, "PBE0-D3(BJ)": 6.27, "r²SCAN-D4": 6.28, "B2GP-PLYP-D3(BJ)": 6.41}, "Hartree–Fock_orbitals_[binding_eV,kinetic_eV,electrons]": [[6.6, 43.6, 2, "moved to the ionisation energy"], [8.8, 47.1, 2], [9.2, 53.5, 2], [9.9, 70.4, 2], [10.6, 67.2, 2], [10.8, 54.2, 2], [13.7, 31.9, 2], [13.9, 36.3, 4], [14.2, 39.3, 4], [14.4, 35.6, 2], [15.0, 34.8, 2], [16.3, 51.8, 4], [16.9, 52.5, 2], [17.7, 27.0, 4], [18.0, 46.7, 2], [18.9, 27.0, 2], [19.7, 35.8, 4], [20.1, 45.6, 2], [20.9, 65.8, 2], [25.7, 41.2, 4], [28.9, 38.2, 2], [31.4, 38.3, 2], [34.6, 60.9, 2], [39.6, 77.0, 2], [63.3, 64.8, 6], [100.7, 43.2, 2], [306.4, 435.9, 16], [425.1, 602.0, 2], [560.7, 794.4, 2]], "BEB_cross_section_Å²": {"8 eV": 0.559, "10 eV": 1.41, "12 eV": 2.77, "15 eV": 5.0, "20 eV": 9.72, "30 eV": 17.4, "50 eV": 24.1, "70 eV": 25.7, "100 eV": 25.3, "200 eV": 20.6, "500 eV": 12.3, "1000 eV": 7.53}, "its_peak": {"eV": 78, "Å²": 25.8}, "BEB_rate_coefficient_for_Maxwellian_electrons_m³_per_s": {"kT = 2 eV": {"value": 1.8e-15, "with_the_methods'_highest_and_lowest_ionisation_energies": [1.7e-15, 1.8e-15]}, "kT = 3 eV": {"value": 8.9e-15, "with_the_methods'_highest_and_lowest_ionisation_energies": [8.6e-15, 8.9e-15]}, "kT = 5 eV": {"value": 4.2e-14, "with_the_methods'_highest_and_lowest_ionisation_energies": [4.1e-14, 4.2e-14]}, "kT = 10 eV": {"value": 1.9e-13, "with_the_methods'_highest_and_lowest_ionisation_energies": [1.8e-13, 1.9e-13]}}, "on_G₀W₀'s_levels": {"G₀W₀_levels_[binding_eV,kinetic_eV,electrons,make-up]": [[6.2, 51.6, 2, "57% C 2p, 36% Rh 4d"], [7.2, 64.3, 2, "79% Rh 4d"], [7.9, 68.5, 2, "84% Rh 4d"], [8.6, 58.7, 2, "56% Rh 4d, 34% C 2p"], [9.0, 47.9, 2, "54% C 2p, 34% Rh 4d"], [9.5, 49.4, 2, "50% C 2p, 43% Rh 4d"], [12.7, 37.1, 6, "75% C 2p"], [13.0, 34.8, 2, "72% C 2p"], [13.2, 39.8, 4, "45% N 2p, 38% C 2p"], [13.7, 35.8, 2, "64% C 2p, 25% H 1s"], [14.5, 52.6, 6, "49% O 2p, 29% C 2p"], [15.7, 48.6, 2, "42% N 2p, 27% C 2p"], [16.5, 27.7, 4, "62% C 2p, 26% H 1s"], [17.2, 27.5, 2, "53% C 2p, 28% H 1s"], [17.6, 36.5, 2, "48% C 2p, 25% C 2s"], [17.6, 41.4, 2, "41% C 2p, 25% C 2s"], [17.8, 51.9, 4, "28% C 2p, 21% C 2s"], [22.1, 42.1, 4, "55% C 2s, 29% C 2p"], [25.4, 39.5, 2, "48% C 2s, 24% H 1s"], [26.5, 38.9, 2, "62% C 2s, 25% C 2p"], [29.4, 61.9, 2, "44% N 2s, 28% C 2s"], [33.2, 78.1, 2, "58% O 2s"], [55.5, 65.3, 4, "98% Rh 4p", "DFT's"], [56.4, 64.8, 2, "97% Rh 4p", "DFT's"], [89.1, 43.9, 2, "96% Rh 4s", "DFT's"], [280.4, 435.4, 16, "99% C 1s", "DFT's"], [393.6, 601.3, 2, "99% N 1s", "DFT's"], [523.9, 793.7, 2, "100% O 1s", "DFT's"]], "BEB_cross_section_Å²": {"8 eV": 0.672, "10 eV": 2.2, "12 eV": 3.96, "15 eV": 7.11, "20 eV": 13.2, "30 eV": 22.0, "50 eV": 29.1, "70 eV": 30.6, "100 eV": 29.9, "200 eV": 23.9, "500 eV": 14.2, "1000 eV": 8.63}, "its_peak": {"eV": 74, "Å²": 30.7}, "BEB_rate_coefficient_for_Maxwellian_electrons_m³_per_s": {"kT = 2 eV": 2.5e-15, "kT = 3 eV": 1.2e-14, "kT = 5 eV": 5.7e-14, "kT = 10 eV": 2.4e-13}, "agreement": "Its first level, at 6.21 eV, is 1% below ωB97M-V's vertical ionisation energy without its spin–orbit shift. Its peak is 19% above that on Hartree–Fock's levels, and its rate at kT = 3 eV is 40% above theirs."}, "in_ωB97M-V": {"dipole_moment_D": 5.96, "mean_polarisability_Å³": 20.9}, "atoms_in_ωB97X-D3(BJ)_Å": "Rh 0.000 0.000 0.000; C -1.540 -1.397 0.970; C -0.663 -2.063 0.037; C 0.663 -2.111 0.604; C 0.636 -1.329 1.771; C -0.728 -0.885 1.996; H -2.615 -1.263 0.860; H -0.984 -2.592 -0.860; H 1.530 -2.607 0.171; H 1.484 -1.112 2.421; H -1.063 -0.283 2.841; C -0.137 0.441 -1.776; O -0.221 0.725 -2.890; C 1.510 4.234 1.054; C 1.034 2.892 0.722; N 0.661 1.841 0.456; H 1.753 4.776 0.129; H 2.413 4.168 1.678; H 0.732 4.786 1.600", "run_times": ["ωB97X-D3(BJ) relaxations of a neutral species, with its vibrations, and its single points in four functionals and with spin–orbit coupling, and its ions at that structure, its Hartree–Fock orbitals and its dipole in small fields, in PySCF (19 atoms): 940 s on 16 vCPUs (AMD EPYC).", "ωB97X-D3(BJ) single points of a neutral and its cation, with the neutral's Hartree–Fock orbitals and G0W0 levels, in PySCF (19 atoms): 206 s on 16 vCPUs (AMD EPYC)."]}